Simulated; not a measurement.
{"formula": "CuCoAlO4", "space_group": "P4_1", "property": "relaxed structure and formation energy", "method": {"name": "r²SCAN+U (U = 3 eV on Cu and 2.3 eV on Co)", "program": "dft", "known_error": "On oxides, oxysalts and halides of mono- and divalent Cu in our tests, each left out of the fit of its elements' energies, it missed measured formation enthalpies by 0.02 eV per atom on average. Its competing phases and elements may have used any of our builds. Put on one zero, their energies agreed within 0.13 meV per atom in nine of ten, but about one magnetic run in fifty ended in another state."}, "notes": ["A learned potential took the relaxation's first steps, and DFT finished it. No distortion of lower symmetry was looked for, except any that an order of spins or orbitals brings, so the crystal may be unstable against one.", "The hull is built from a list of measured and predicted phases of these elements, in the same method. Most of those were relaxed by a learned potential and then loosely by DFT, which in a few left the potential's cell as it was.", "The energies of the metals with a U, and of O₂, F₂ and Cl₂, each have a shift that is fitted to measured formation enthalpies.", "A label such as O1 counts that element's sites, in the structure's order.", "The formation energy is relative to Cu's fitted energy, Co's fitted energy, fcc Al and O₂'s fitted energy.", "Our list of phases has no other structure of this formula, so none was compared.", "Its gap is called direct or indirect in the zone of the magnetic cell, which is twice as large as the crystal's primitive cell and folds its bands.", "In our tests on ten oxides and oxychlorides of divalent Cu, the gap in r²SCAN with a U missed measured ones by 0.4 eV on average, and was from 1.0 too narrow to 0.4 too wide.", "r²SCAN+U can choose the wrong magnetic order, or give one to a crystal that really has none.", "Where Cu is beyond divalent, the gap and the moments can be false: r²SCAN with a U gave both to LaCuO₃, whose films are paramagnetic metals (Wang et al., arXiv:2504.07369, 2025).", "With a U, an order of the d orbitals can distort a crystal far more than it really does."], "caution": "Some of these results are doubtful; see the notes after them.", "values": {"formation_energy_eV_per_atom": -1.851, "energy_above_hull_meV_per_atom": 31, "band_gap_eV": 1.42, "gap_is_direct": true, "least_direct_gap_eV": 1.42, "density_g_per_cm3": 5.4, "volume_Å3_per_atom": 9.37, "magnetic_order": "antiferromagnetic", "kind_of_order_is_decided_in_this_method": true, "net_moment_μB_per_formula_unit": 0.0, "dimensions_of_bonding": 3, "is_polar": true, "nearest_neighbours_Å": {"Al–O": 1.89, "Cu–O": 1.89, "Co–O": 1.91}, "neighbours": {"Cu": "4 O at 1.89 to 2.00 Å [CuO₄ tetrahedron, angles 102 to 115°]", "Co": "6 O at 1.91 to 1.94 Å [CoO₆ octahedron, angles 82 to 98°]", "Al": "6 O (3 at 1.89, 1 at 1.91 and 2 at 1.92 Å) [AlO₆ octahedron, angles 82 to 99°]", "O1 and O2": "1 Al at 1.89 to 1.91 Å, 2 Co at 1.91 to 1.93 Å and 1 Cu at 1.92 to 1.97 Å", "O3 and O4": "2 Al at 1.89 to 1.92 Å, 1 Co at 1.92 to 1.94 Å and 1 Cu at 1.89 to 2.00 Å"}, "shortest_distances_of_other_pairs_Å": {"Co–Al": 2.8, "Al–Al": 2.86, "Co–Co": 2.88, "Cu–Co": 3.26, "Cu–Al": 3.29, "Cu–Cu": 3.47}, "lowest_mixture_of_other_formulas": [{"formula": "Al2O3", "space_group": "R-3c", "share_of_atoms": 0.357, "formation_energy_eV_per_atom": -3.397, "structure_is_from": "the Materials Project"}, {"formula": "Co3O4", "space_group": "Fd-3m", "share_of_atoms": 0.333, "formation_energy_eV_per_atom": -1.309, "structure_is_from": "the Materials Project"}, {"formula": "CuO", "space_group": "C2/c", "share_of_atoms": 0.286, "formation_energy_eV_per_atom": -0.813, "structure_is_from": "the Materials Project"}, {"formula": "O2", "share_of_atoms": 0.024}], "energy_above_that_mixture_meV_per_atom": 31}, "structure": {"cell": {"a": 5.634, "c": 8.27}, "sites": [["Cu", "4a", 0.2431, 0.2506, 0], ["Co", "4a", 0.0002, 0.7474, 0.1177], ["Al", "4a", 0.2517, 0.5037, 0.3701], ["O", "4a", 0.0245, 0.2537, 0.3866], ["O", "4a", 0.0262, 0.7503, 0.3486], ["O", "4a", 0.2525, 0.479, 0.5986], ["O", "4a", 0.255, 0.5172, 0.1384]], "relaxed_in": "r²SCAN+U (U = 3 eV on Cu and 2.3 eV on Co)", "before_relaxation": {"source": "a calculated one from the Open Quantum Materials Database", "space_group": "P4_122", "cell": {"a": 5.627, "c": 8.247}, "sites": [["Cu", "4c", 0.2427, 0.2427, 0.375], ["Co", "4a", 0, 0.2512, 0], ["Al", "4b", 0.5, 0.2521, 0], ["O", "8d", 0.0239, 0.2569, 0.7688], ["O", "8d", 0.2492, 0.4811, 0.982]]}}, "notes_on_the_results": {"notes": ["The crystal's relaxation began in space group P4_122 with 28 atoms in the primitive cell, and didn't keep that symmetry.", "Through its 4 O, Cu shares corners with 6 Co and 6 Al. Through its 6 O, Co shares edges with 2 Co and 4 Al, and corners with 6 Cu. Through its 6 O, Al shares edges with 4 Co and 2 Al, and corners with 6 Cu.", "Occupations of the d shells' natural orbitals, out of 1 for each spin, with U = 2.3 eV on Co and 3 eV on Cu: Cu, majority 1.00 × 2, 0.99 × 3 and minority 1.00 × 2, 0.99 × 2, 0.28; Co, 0.99 × 3, 0.34, 0.33 in both spins.", "The electrons with a U may settle in several states, and this is the lowest that a search found in this cell. The orbitals with a U have less symmetry than the starting structure, and the atoms were free to follow."]}, "run_times": {"relaxation_and_ground_state": ["The learned potential PET-OMat, first guess at the structure, which DFT may not use (28 atoms): 12 s on 4 vCPUs (AMD EPYC).", "r²SCAN+U single point, 8 runs (28 atoms): from 11 s (36 k-points, light settings) to 56 s (36 k-points, spin-polarised) on 4 vCPUs, summing to 4.8 min.", "r²SCAN+U single point, 16 runs (spin-polarised, light settings): from 12 s to 2.1 min (both of those: 28 atoms, 64 k-points) on 16 vCPUs (AMD EPYC), summing to 9.0 min.", "r²SCAN+U search for the lowest filling of the orbitals, 4 runs (spin-polarised, light settings): from 2.5 min (56 atoms, 8 k-points) to 19 min (28 atoms, 18 k-points) on 4 vCPUs (AMD EPYC), summing to 40 min.", "r²SCAN+U relaxation, 8 runs (spin-polarised): from 14 s (28 atoms, 36 k-points, 2 steps) to 4.4 min (28 atoms, 192 k-points, 7 steps) on 16 vCPUs (AMD EPYC), summing to 11 min.", "r²SCAN+U single point with band energies, 3 runs (56 atoms, 96 k-points, spin-polarised): from 63 s (bands at 21 k-points) to 95 s (bands at 32 k-points) on 16 vCPUs (AMD EPYC), summing to 4.2 min.", "Together these used 9.3 vCPU-hours."]}}